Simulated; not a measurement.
{"formula": "Tl2FeIrO6", "space_group": "R-3", "property": "magnetic ground state among collinear orders", "method": {"name": "r²SCAN+U (U = 2.5 eV on Fe)", "program": "dft", "known_error": "On oxides and halides with a U in our tests, it told rightly whether a magnet has a net moment or is an antiferromagnet in 158 of 184, missed measured ordered moments by 0.3 μB on average, and gave an order to 10 of 11 that really have none. Its competing phases and elements may have used any of our builds. Put on one zero, their energies agreed within 0.13 meV per atom in nine of ten, but about one magnetic run in fifty ended in another state."}, "notes": ["The moments are spins alone, and a site's is that within a sphere whose radius is about 0.4 of its atom's shortest bond.", "The values with spin–orbit coupling rest on a further run, with no atom moved and the spins started along c. All the others leave it out."], "caution": "Some of these results are doubtful; see the notes after them.", "structure": {"cell": {"a": 5.564, "c": 13.173}, "sites": [["Tl", "6c", 0, 0, 0.2443], ["Fe", "3a", 0, 0, 0], ["Ir", "3b", 0, 0, 0.5], ["O", "18f", 0.0018, 0.3979, 0.2489]], "relaxed_in": "r²SCAN+U (U = 2.5 eV on Fe)", "starting_structure": "a calculated one from the Alexandria database"}, "values": {"magnetic_order": "antiferromagnetic", "kind_of_order_is_decided_in_this_method": true, "net_moment_μB_per_formula_unit": 0.0, "site_moments_μB": {"Fe": [3.96, -3.96], "O": [0.07, -0.07]}, "with_spin_orbit": {"sizes_of_spin_moments_μB": {"Fe": 3.96}}, "without_it_on_the_same_k_points": {"sizes_of_spin_moments_μB": {"Fe": 3.96}}, "list_of_orders": [{"order": "the ground state's order (spins opposed in all of the Fe–Fe pairs at 5.44 Å)", "energy_meV_per_magnetic_atom": -8.7}, {"order": "spins opposed in 1/3 of the Fe–Fe pairs at 5.44 Å", "energy_meV_per_magnetic_atom": -7.4}, {"order": "parallel spins", "energy_meV_per_magnetic_atom": 0}, {"order": "spins opposed in 2/3 of the Fe–Fe pairs at 5.44 Å", "energy_meV_per_magnetic_atom": 3.1}]}, "ground_state": {"method": "r²SCAN+U", "program": "dft", "energy_above_hull_meV_per_atom": 120}, "notes_on_the_results": {"notes": ["By their coarse meshes of k-points, the list's energies can be several meV off.", "Spins are opposed in all of the Fe–Fe pairs at 5.44 Å and in none at 5.56 Å. The spins form alternating (001) layers, 4.4 Å apart.", "This is the lowest state found from 11 collinear starts. The list's distances and energies, per Fe, are from rougher runs with fewer k-points, on the structure relaxed from parallel spins. With the full k-points, and relaxed only where that promised a gain, this state lies 8.6 meV per Fe below parallel spins. Relaxing this order promised next to no gain, so its structure is the one to which the parallel start relaxed. The list leaves out the state without moments, which lies at +2056.", "The electrons with a U may settle in several states, and this is the lowest that a search found in this cell.", "The crystal comes out as a metal with its U, which suits insulators: a U favours moments, and an order of charges or orbitals that would open a gap can be missed.", "Spin–orbit coupling takes the ground state's density of states at the Fermi level from 0.18 to 0.22 per eV per atom."]}}